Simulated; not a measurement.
{"formula": "Ca3SnO", "space_group": "Pm-3m", "property": "quasiparticle band gap", "method": {"name": "G₀W₀ from HSE06, without phonons or spin–orbit coupling", "program": "dft", "known_error": "In our tests on six crystals whose gaps in r²SCAN are too narrow to start from, G₀W₀ from HSE06 without spin–orbit coupling was 0.1 to 0.5 eV wider than the measured gap."}, "notes": ["Spin–orbit coupling on Sn can narrow the gap by tenths of an eV or more where its p or d states form a band edge, above all a degenerate one.", "The DFT code gives the quasiparticle levels, and our own scripts extrapolate them in plane waves and k-points and interpolate them onto a denser mesh of k-points."], "structure": {"cell": {"a": 4.817}, "sites": [["Ca", "3c", 0, 0.5, 0.5], ["Sn", "1a", 0, 0, 0], ["O", "1b", 0.5, 0.5, 0.5]], "relaxed_in": "r²SCAN", "starting_structure": "a measured one from the Crystallography Open Database"}, "values": {"band_gap_eV": 0.71, "gap_type": "direct", "valence_top_at": "Γ", "conduction_bottom_at": "Γ", "least_direct_gap_eV": 0.71, "numerical_error_eV": 0.05, "quasiparticle_weight_at_valence_top": 0.74, "quasiparticle_weight_at_conduction_bottom": 0.74, "gap_between_the_same_states_in_HSE06_eV": 0.37, "gap_between_the_same_states_with_bare_exchange_eV": 4.4, "band_gap_with_spin_orbit_eV": null}, "ground_state": {"method": "r²SCAN", "program": "dft", "energy_above_hull_meV_per_atom": 0, "band_gap_eV": 0.14, "band_gap_with_spin_orbit_eV": 0.0, "magnetic_order": "none"}, "notes_on_the_results": {"notes": ["On 256 k-points, with the screening and the empty bands cut off at 100 eV, G₀W₀'s gap is an unconverged 0.70 eV. Extrapolating the mesh, from 125 and 256 points, changes that by −0.01 eV. Extrapolating the basis, by runs with harder PAW files and cutoffs of up to 400 eV on a coarser mesh, and by a remainder that is fitted to higher cutoffs in small cells, changes it by +0.01 eV. The numerical error is about ±0.05 eV, mostly from the basis.", "The gap with spin–orbit coupling isn't given as a value. The coupling leaves r²SCAN with little or no gap. Adding its shifts all the same would leave 0.58 eV, which may be far out."]}, "run_times": {"this_property": ["G₀W₀@HSE06 quasiparticle energies with their ground state, 3 runs (5 atoms, 279 bands, 100 eV screening cutoff): from 21 s (4 k-points) to 6.5 min (5×5×5 k-mesh) on 4 vCPUs (AMD EPYC), summing to 10 min.", "G₀W₀@HSE06 quasiparticle energies with their ground state, 4 runs (5 atoms): from 33 s (4 k-points, 567 bands, 165 eV screening cutoff) to 15 min (4 k-points, 2,059 bands, 400 eV screening cutoff) on 16 vCPUs, summing to 22 min.", "HSE06 ground state for G₀W₀, with its SCF unconverged (5 atoms, 4 k-points): 7 s on 4 vCPUs (AMD EPYC).", "HSE06 ground state for G₀W₀, with its SCF unconverged, 3 runs (5 atoms, 4 k-points): 7 to 54 s each on 16 vCPUs (AMD EPYC), summing to 69 s.", "r²SCAN single point with band energies (5 atoms, 256 k-points, bands at 24 k-points): 5 s on 4 vCPUs (Intel Xeon).", "r²SCAN+SOC single point with band energies (5 atoms, 128 k-points, with a search for the band edges): 10 s on 16 vCPUs (Intel Xeon).", "Together these used 6.8 vCPU-hours."]}}